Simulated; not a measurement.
{"material": "amorphous SiO₂/largely crystalline HfO₂ with an oxide layer of 75% Ge and 25% Pa", "family": "dipole layers between amorphous silica and largely crystalline hafnia", "design": {"dopant": "Pa", "codopant": "Ge", "share": 75}, "added_cations_1e14_per_cm2": {"Ge": 5.44, "Pa": 1.81}, "method": "Learned potentials made this structure. NEP89 quenched the two films, and PET-MAD relaxed them, and then, with every mass set to 25 u, melted the middle of the stack at 5000 K, held it at 3200 K for 4.5 ps, cooled it to 1400 K in 9 ps and then to 100 K, and relaxed it. r²SCAN at 500 eV (PAW, Γ point, dipole correction) then relaxed it for up to 12 steps, towards 0.12 eV/Å. Atoms tagged 0 stayed where the potentials put them, and those tagged 2 moved as one body. The undoped stacks' and crystalline oxides' values were calculated beforehand in the DFT code, with the same PAW files. A threshold shift is the vacuum step of a blank, which is the same stack with a layer of HfO₂, less this stack's.", "check_against_measurements": "This method missed its check: for six elements, differences between mean shifts were 0.32 V off, where 0.25 was allowed and predicting no change gives 0.44. That supports a large change's direction, and not its size. The other quantities are unchecked. No measured shift was compared for Ge. No measured shift was compared for Pa.", "limits": "There is no silicon channel, gate metal or fixed charge, and the layer was put at the interface by hand. The potentials have no explicit long-range electrostatics. PET-MAD's energies favour large dipoles more than r²SCAN's do, so it probably exaggerates differences between layers. The slab's free faces can set its gap. The melt's height is fixed by an assumed volume for each oxide, which the added thickness mostly repeats.", "note": "This is one small glass. Its step scatters from glass to glass by 0.6 to 1.2 V, depending on the layer, so only the mean of many is a prediction. A state's shares are as the DFT code divides it among the atoms, and another division would give other shares.", "zero_of_the_shifts": "The blank only adds HfO₂ to HfO₂, which should shift nothing, yet its vacuum step lies 0.26 ± 0.05 V from that of the stack with no layer, for an unknown cause. So the zero of these shifts is unsure by about that much, and those from the blank were mostly more negative than the measured ones. This layer's mean shift is negative from the blank and positive from the stack with no layer, so the calculation doesn't show which way it moves a threshold.", "threshold_shift_of_all_cells_V": {"mean": -0.126, "standard_error": 0.066, "cells": 125, "mean_from_the_stack_with_no_layer": 0.135}, "r2SCAN": {"vacuum_step_hafnia_less_silica_eV": -0.165, "slab_gap_eV": 2.464, "highest_filled_state_shares": {"O": 0.96, "Si": 0.0, "Hf": 0.04, "Ge": 0.0, "Pa": 0.0}, "lowest_empty_state_shares": {"O": 0.11, "Si": 0.0, "Hf": 0.0, "Ge": 0.02, "Pa": 0.87}, "threshold_shift_V": -1.205, "largest_force_left_eV_per_angstrom": 0.035, "dopants": {"Ge": {"effective_coordination_number": 4.23, "oxygen_bond_angstrom": 1.782, "share_of_its_oxygens_on_Si": 0.33, "share_of_its_oxygens_on_Hf": 0.58}, "Pa": {"effective_coordination_number": 5.31, "oxygen_bond_angstrom": 2.179, "share_of_its_oxygens_on_Si": 0.18, "share_of_its_oxygens_on_Hf": 0.64}}, "Si_O_Si_bridges": 42, "oxygens_on_one_Si": 11, "O_O_bonds": 0}, "structure_from_the_learned_potentials": {"cell_angstrom": [10.5, 10.5, 29.0], "elements": "O O Si O O O O Si Si O O Si O O O Si O O Si Si Si O O Si O O O Si O O Si Si O O O O O Si Si O O O Si Si O O Si O O Si O O O O O O O O O Si O Si Si O O O O Si Si O O Si Hf O O O Hf Hf O O O Hf O Hf O Hf Hf O O Hf Hf O O O O Hf O O O O Hf Hf O Hf Hf O O O O O O O O O Hf Hf Hf Hf O O O O O Hf O O Hf O O O O Hf O O O Hf Hf O O O Hf O O O O Ge O O O Ge Pa O O O Ge Pa O Ge O O O O O O Ge O O O Ge", "tags": "1000101110101100011011011111001100111011010100010001010111100101000010001122121211112122222221222112121221121122111212221221111111121222112212211111111111111111111111111", "positions_angstrom": [[0.662, 2.16, 10.506], [0.514, 7.755, 7.972], [7.578, 5.099, 6.01], [5.448, 2.96, 7.365], [0.017, 10.131, 10.593], [6.96, 9.418, 5.793], [8.531, 5.239, 12.079], [0.878, 3.012, 11.924], [3.349, 0.111, 9.466], [1.35, 4.02, 5.426], [8.621, 8.831, 12.789], [0.034, 3.964, 6.41], [2.584, 0.147, 10.935], [4.42, 1.661, 13.175], [3.249, 5.728, 5.656], [6.077, 6.374, 8.264], [7.47, 6.648, 5.437], [9.953, 6.155, 9.818], [10.006, 1.086, 10.104], [3.808, 7.034, 6.42], [7.253, 2.324, 10.888], [6.06, 1.358, 10.422], [5.039, 7.69, 5.592], [10.09, 8.276, 13.147], [10.459, 7.006, 12.227], [7.148, 9.549, 10.662], [3.752, 3.892, 14.65], [5.719, 4.694, 10.497], [6.71, 7.757, 7.697], [0.316, 5.029, 7.602], [6.205, 10.428, 9.663], [3.238, 2.636, 13.71], [4.504, 6.445, 7.794], [2.979, 3.756, 7.497], [10.16, 7.788, 14.74], [2.254, 1.759, 14.666], [0.53, 4.538, 11.499], [4.164, 3.02, 8.322], [9.921, 5.704, 11.409], [1.849, 8.217, 10.755], [4.05, 3.232, 5.174], [2.048, 6.069, 9.332], [5.555, 2.891, 5.758], [1.355, 9.652, 11.354], [9.461, 0.794, 8.604], [3.743, 1.508, 8.73], [9.966, 0.881, 7.075], [4.724, 9.765, 9.649], [0.534, 10.145, 6.762], [2.902, 4.169, 5.906], [2.411, 9.718, 8.502], [6.101, 6.129, 9.831], [6.595, 4.036, 5.246], [7.04, 3.761, 10.231], [0.008, 2.388, 6.798], [6.125, 7.886, 12.407], [6.597, 10.406, 13.219], [5.595, 4.946, 12.117], [3.896, 6.514, 11.334], [0.559, 6.25, 8.613], [9.084, 4.483, 5.845], [7.094, 9.153, 12.278], [1.488, 8.949, 7.416], [4.524, 3.93, 9.659], [8.576, 0.774, 6.265], [6.12, 1.372, 5.583], [6.996, 5.216, 7.546], [7.029, 0.372, 6.519], [2.638, 6.883, 10.558], [2.605, 8.134, 6.53], [6.599, 0.377, 8.144], [6.583, 7.89, 6.073], [0.207, 1.875, 15.126], [10.304, 4.974, 14.244], [6.472, 5.527, 23.818], [1.553, 0.279, 22.012], [1.606, 2.563, 18.438], [2.664, 9.026, 22.294], [6.136, 6.958, 18.414], [9.33, 3.777, 21.814], [6.21, 5.939, 14.339], [1.773, 5.884, 18.194], [2.894, 9.073, 20.179], [9.052, 0.42, 19.593], [4.029, 2.029, 23.783], [4.224, 0.383, 19.695], [0.077, 0.276, 23.4], [4.083, 0.28, 21.818], [9.278, 2.029, 23.774], [2.667, 2.029, 22.303], [7.914, 5.526, 22.29], [9.277, 5.532, 23.77], [6.473, 9.022, 23.819], [5.413, 1.989, 19.377], [1.221, 2.027, 23.826], [5.328, 0.273, 23.403], [4.08, 3.776, 21.819], [2.8, 5.915, 19.967], [1.33, 8.803, 16.498], [6.799, 3.774, 22.012], [7.098, 8.802, 18.596], [5.327, 7.274, 23.397], [5.275, 5.38, 20.115], [5.328, 3.775, 23.404], [7.916, 2.026, 22.296], [7.962, 5.105, 20.156], [10.435, 1.936, 19.408], [1.55, 3.777, 22.013], [6.403, 2.737, 14.82], [3.254, 7.457, 17.909], [9.327, 7.276, 21.807], [6.8, 0.275, 22.009], [8.062, 5.283, 15.843], [4.355, 1.917, 16.549], [9.821, 9.161, 16.548], [0.075, 3.777, 23.402], [3.345, 7.973, 15.648], [2.664, 5.528, 22.297], [1.219, 5.529, 23.82], [9.331, 0.28, 21.812], [3.736, 7.134, 13.872], [4.078, 7.274, 21.813], [6.472, 2.023, 23.823], [1.729, 8.989, 18.506], [8.02, 2.186, 20.193], [2.035, 6.294, 15.906], [4.371, 7.2, 19.683], [8.928, 2.978, 15.232], [2.701, 1.777, 19.959], [5.394, 9.179, 19.581], [5.251, 7.909, 16.031], [0.075, 7.276, 23.394], [8.209, 9.094, 20.168], [1.546, 7.277, 22.002], [4.03, 9.025, 23.769], [7.914, 9.026, 22.289], [6.51, 6.518, 16.456], [0.711, 7.375, 18.84], [6.798, 7.276, 22.001], [1.222, 9.024, 23.819], [9.473, 3.749, 19.78], [9.279, 9.027, 23.764], [4.028, 5.529, 23.774], [10.389, 9.894, 18.408], [7.099, 2.526, 12.487], [6.086, 1.528, 13.61], [8.076, 8.019, 16.879], [3.421, 10.319, 17.915], [2.442, 3.101, 12.379], [3.118, 0.673, 16.279], [6.267, 3.867, 19.404], [0.034, 2.339, 13.118], [8.68, 1.648, 10.788], [10.299, 5.714, 16.938], [5.11, 6.545, 12.965], [7.741, 4.317, 13.895], [8.37, 3.732, 18.04], [0.401, 6.153, 15.298], [0.288, 3.157, 16.76], [0.761, 4.342, 19.139], [9.753, 0.173, 15.378], [3.473, 9.908, 15.18], [7.841, 0.077, 18.057], [1.536, 1.153, 16.924], [4.184, 3.663, 16.358], [5.5, 4.645, 16.995], [2.897, 4.008, 17.553], [0.826, 9.349, 12.87], [9.31, 4.17, 16.605]]}, "structure_after_r2SCAN": {"cell_angstrom": [10.5, 10.5, 29.0], "elements": "O O Si O O O O Si Si O O Si O O O Si O O Si Si Si O O Si O O O Si O O Si Si O O O O O Si Si O O O Si Si O O Si O O Si O O O O O O O O O Si O Si Si O O O O Si Si O O Si Hf O O O Hf Hf O O O Hf O Hf O Hf Hf O O Hf Hf O O O O Hf O O O O Hf Hf O Hf Hf O O O O O O O O O Hf Hf Hf Hf O O O O O Hf O O Hf O O O O Hf O O O Hf Hf O O O Hf O O O O Ge O O O Ge Pa O O O Ge Pa O Ge O O O O O O Ge O O O Ge", "tags": "1000101110101100011011011111001100111011010100010001010111100101000010001122121211112122222221222112121221121122111212221221111111121222112212211111111111111111111111111", "positions_angstrom": [[0.658, 2.182, 10.369], [0.514, 7.755, 7.972], [7.578, 5.099, 6.01], [5.448, 2.96, 7.365], [0.05, 10.122, 10.57], [6.96, 9.418, 5.793], [8.458, 5.212, 11.895], [0.894, 3.017, 11.791], [3.346, 0.112, 9.468], [1.35, 4.02, 5.426], [8.599, 8.831, 12.724], [0.034, 3.964, 6.41], [2.59, 0.143, 10.937], [4.44, 1.635, 12.986], [3.249, 5.728, 5.656], [6.077, 6.374, 8.264], [7.47, 6.648, 5.437], [9.923, 6.171, 9.765], [10.014, 1.067, 10.091], [3.808, 7.034, 6.42], [7.256, 2.271, 10.854], [6.048, 1.313, 10.422], [5.039, 7.69, 5.592], [10.049, 8.261, 13.1], [10.414, 7.003, 12.162], [7.136, 9.507, 10.624], [3.712, 3.779, 14.52], [5.758, 4.648, 10.452], [6.71, 7.757, 7.697], [0.316, 5.029, 7.602], [6.192, 10.396, 9.649], [3.221, 2.555, 13.536], [4.504, 6.445, 7.794], [2.979, 3.756, 7.497], [10.046, 7.716, 14.668], [2.239, 1.614, 14.418], [0.507, 4.548, 11.426], [4.164, 3.02, 8.322], [9.881, 5.702, 11.34], [1.891, 8.204, 10.768], [4.05, 3.232, 5.174], [2.047, 6.068, 9.316], [5.555, 2.891, 5.758], [1.37, 9.634, 11.354], [9.461, 0.794, 8.604], [3.743, 1.508, 8.73], [9.966, 0.881, 7.075], [4.71, 9.745, 9.615], [0.534, 10.145, 6.762], [2.902, 4.169, 5.906], [2.411, 9.718, 8.502], [6.149, 6.094, 9.818], [6.595, 4.036, 5.246], [7.048, 3.683, 10.143], [0.008, 2.388, 6.798], [6.101, 7.875, 12.377], [6.588, 10.392, 13.188], [5.614, 4.871, 12.062], [3.969, 6.506, 11.233], [0.559, 6.25, 8.613], [9.084, 4.483, 5.845], [7.069, 9.14, 12.245], [1.488, 8.949, 7.416], [4.528, 3.928, 9.638], [8.576, 0.774, 6.265], [6.12, 1.372, 5.583], [6.996, 5.216, 7.546], [7.029, 0.372, 6.519], [2.679, 6.881, 10.521], [2.605, 8.134, 6.53], [6.599, 0.377, 8.144], [6.583, 7.89, 6.073], [0.21, 1.696, 14.94], [10.0, 5.029, 14.052], [6.432, 5.29, 23.62], [1.513, 0.042, 21.814], [1.581, 2.326, 18.247], [2.624, 8.789, 22.096], [6.14, 6.757, 18.297], [9.29, 3.54, 21.616], [6.291, 5.896, 14.216], [1.734, 5.64, 18.004], [2.898, 8.817, 19.986], [9.072, 0.202, 19.438], [3.99, 1.792, 23.585], [4.182, 0.168, 19.514], [0.038, 0.039, 23.202], [4.043, 0.043, 21.62], [9.239, 1.792, 23.576], [2.627, 1.792, 22.105], [7.874, 5.289, 22.093], [9.237, 5.295, 23.572], [6.434, 8.785, 23.621], [5.377, 1.754, 19.208], [1.181, 1.79, 23.629], [5.289, 0.036, 23.206], [4.041, 3.539, 21.621], [2.775, 5.683, 19.757], [1.255, 8.657, 16.351], [6.76, 3.538, 21.814], [7.054, 8.596, 18.385], [5.287, 7.037, 23.199], [5.247, 5.158, 19.945], [5.288, 3.538, 23.206], [7.876, 1.789, 22.098], [7.927, 4.857, 19.959], [10.428, 1.723, 19.266], [1.51, 3.54, 21.815], [6.348, 2.726, 14.762], [3.217, 7.207, 17.709], [9.288, 7.039, 21.609], [6.76, 0.038, 21.811], [7.945, 5.01, 15.798], [4.371, 1.686, 16.307], [9.703, 9.105, 16.489], [0.035, 3.54, 23.204], [3.289, 7.796, 15.53], [2.624, 5.292, 22.099], [1.18, 5.292, 23.623], [9.292, 0.044, 21.614], [3.724, 6.928, 13.781], [4.038, 7.037, 21.615], [6.433, 1.786, 23.625], [1.712, 8.728, 18.329], [7.985, 1.934, 19.99], [1.902, 6.134, 15.69], [4.341, 6.965, 19.512], [8.936, 2.833, 15.005], [2.66, 1.548, 19.768], [5.368, 9.001, 19.34], [5.197, 7.744, 15.952], [0.035, 7.039, 23.196], [8.136, 8.904, 19.962], [1.507, 7.04, 21.804], [3.99, 8.788, 23.571], [7.874, 8.789, 22.091], [6.48, 6.348, 16.34], [0.662, 7.121, 18.628], [6.758, 7.039, 21.804], [1.182, 8.787, 23.621], [9.466, 3.516, 19.606], [9.239, 8.79, 23.566], [3.988, 5.292, 23.576], [10.479, 9.737, 18.353], [7.111, 2.498, 12.447], [6.063, 1.516, 13.563], [8.044, 7.77, 16.701], [3.375, 10.114, 17.715], [2.461, 3.105, 12.215], [3.108, 0.461, 16.089], [6.244, 3.642, 19.252], [0.06, 2.299, 12.956], [8.678, 1.581, 10.792], [10.21, 5.456, 16.777], [5.135, 6.477, 12.878], [7.793, 4.299, 13.768], [8.324, 3.426, 17.898], [0.238, 6.073, 15.188], [0.223, 2.92, 16.606], [0.74, 4.106, 18.947], [9.742, 0.012, 15.186], [3.423, 9.706, 14.967], [8.085, -0.271, 17.712], [1.523, 0.984, 16.676], [4.203, 3.443, 16.188], [5.439, 4.45, 16.935], [2.849, 3.754, 17.33], [0.808, 9.314, 12.852], [9.233, 3.905, 16.476]]}, "run_times": ["melt and quench of 2 cells with the learned potential PET-MAD, 64 runs (169 atoms): 3,075 to 6,263 s each on 4 vCPUs (AMD EPYC, Intel Xeon).", "r²SCAN relaxation, 128 runs (169 atoms): 196 to 2,552 s each on 16 vCPUs (AMD EPYC, Intel Xeon).", "HSE06 single point, 4 runs (169 atoms): 433 to 587 s each on 16 vCPUs (AMD EPYC)."]}